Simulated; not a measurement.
{"formula": "Sr4GeN4", "space_group": "P2_1/c", "property": "band gap", "method": {"name": "HSE06, without phonons or spin–orbit coupling, but for the values that name the coupling", "program": "dft", "known_error": "In our tests on 150 semiconductors to which it gave 1 to 4 eV, HSE06 missed the measured gap by 0.3 eV on average, and was up to about 1 eV too narrow in ionic ones."}, "notes": ["Coordinates of k are in the reciprocal axes of the conventional cell."], "caution": "The crystal's structure or ground state is in some doubt; see the notes after the results.", "structure": {"cell": {"a": 9.773, "b": 6.408, "c": 11.683, "beta": 115.85}, "sites": [["Sr", "4e", 0.044, 0.081, 0.3753], ["Sr", "4e", 0.1548, 0.0792, 0.151], ["Sr", "4e", 0.3547, 0.6489, 0.2291], ["Sr", "4e", 0.4198, 0.2445, 0.4568], ["Ge", "4e", 0.2314, 0.6468, 0.4483], ["N", "4e", 0.0934, 0.7469, 0.511], ["N", "4e", 0.1644, 0.0708, 0.824], ["N", "4e", 0.2987, 0.6211, 0.884], ["N", "4e", 0.3979, 0.5299, 0.6047]], "relaxed_in": "r²SCAN", "starting_structure": "a calculated one from the Open Quantum Materials Database"}, "values": {"band_gap_eV": 1.82, "gap_type": "indirect, but nearly direct", "valence_top_at": "zone-boundary point k = (0.5, 0, 0)", "conduction_bottom_at": "Γ", "least_direct_gap_eV": 1.84, "least_direct_gap_at": "Γ", "band_gap_with_spin_orbit_eV": 1.82}, "ground_state": {"method": "r²SCAN", "program": "dft", "energy_above_hull_meV_per_atom": 0, "band_gap_eV": 1.22, "magnetic_order": "none"}, "notes_on_the_results": {"notes": ["Spin–orbit coupling doesn't change the gap in r²SCAN on this structure, and so is taken not to change HSE06's.", "The remaining notes are on the crystal's structure and ground state.", "Learned potentials relaxed some other structures of this formula and put them higher, and DFT didn't calculate them, so one may still be lower."]}, "run_times": {"this_property": ["HSE06 single point with band energies (36 atoms, 24 k-points, bands at 4 k-points): 43 s on 32 vCPUs (AMD EPYC).", "r²SCAN+SOC single point with band energies (36 atoms, 18 k-points, with a search for the band edges over many further k-points): 49 s on 16 vCPUs (AMD EPYC).", "Together these used 36 vCPU-minutes.", "Of these, the runs added for a study of the band edges with spin–orbit coupling (methods run: r²SCAN+SOC) used 13 vCPU-minutes.", "A calculation may also rest on runs that weren't added for it."]}}